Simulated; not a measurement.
{"formula": "Hf3O3N2", "space_group": "Cm", "property": "self-trapping of a carrier as a small polaron", "of": {"carrier": "electron"}, "method": {"name": "r²SCAN supercell at one k-point, searched from several distortions in PBEsol, with the carrier's self-interaction avoided by taking its energy from an orbital of the distorted, neutral cell and its forces from a run with a twentieth of it, and corrected for the cell's size", "program": "VASP 6.6.1, with our DFT code for the permittivities, and pydefect 0.10.1 for the correction", "known_error": "In 34 cases in oxides and halides, of which only three were free holes, it agreed with measurement on whether a carrier traps itself."}, "notes": ["The values leave out spin–orbit coupling.", "The remaining notes are on the crystal's structure and ground state.", "The gap in r²SCAN is typically 20 to 30% too narrow, by our tests."], "caution": "Some of these results are doubtful; see the notes after them.", "structure": {"cell": {"a": 10.465, "b": 4.037, "c": 10.541, "beta": 90.37}, "sites": [["Hf", "2a", 0, 0, 0], ["Hf", "2a", 0.0023, 0, 0.378], ["Hf", "2a", 0.0527, 0, 0.6809], ["Hf", "2a", 0.6686, 0, 0.1891], ["Hf", "2a", 0.7135, 0, 0.5004], ["Hf", "2a", 0.7164, 0, 0.8716], ["O", "2a", 0.1076, 0, 0.1846], ["O", "2a", 0.1689, 0, 0.866], ["O", "2a", 0.8147, 0, 0.3211], ["O", "2a", 0.8191, 0, 0.0563], ["O", "2a", 0.9043, 0, 0.5531], ["O", "2a", 0.9083, 0, 0.8248], ["N", "2a", 0.1591, 0, 0.5114], ["N", "2a", 0.5565, 0, 0.3553], ["N", "2a", 0.5621, 0, 0.0102], ["N", "2a", 0.6225, 0, 0.6931]], "relaxed_in": "r²SCAN", "starting_structure": "a calculated one from the Alexandria database"}, "values": {"trapping_energy_eV": null}, "ground_state": {"method": "r²SCAN", "program": "our DFT code", "energy_above_hull_meV_per_atom": 20, "magnetic_order": "none"}, "notes_on_the_results": {"notes": ["The supercell has 80 atoms, and its images lie 10.5 Å apart. In that cell, at one mean-value k-point, away from Γ, VASP relaxed four starting distortions with PBEsol, and then with r²SCAN the two lowest that stayed localised. In r²SCAN, at that k-point, the undistorted cell's lowest empty orbital is 94% on Hf, counting only what lies within spheres about the atoms, which would miss much of it if it is s-like. The electron's level is the energy of the lowest empty orbital of the distorted, neutral cell.", "The numbers below aren't settled, and the electron may not be trapped at all, since it is spread over many atoms, and bound only by the correction for the cell's size.", "The electron may trap itself, but gains only 0.06 eV over a free one at the conduction-band bottom, which is within this method's error. Its level lies 0.61 eV below that edge, and the distortion costs 0.55 eV of that. In this small cell the electron is on the verge of spreading out, so these numbers are for the lowest-energy structure in which it stayed localised. The true polaron may be a little wider, with a slightly different energy, and its level's depth is less certain than usual.", "20% of its orbital is on one Hf, with 41% in all on three more Hf, up to 5.2 Å away. The first Hf's 4 bonds to O, of 1.99 to 2.26 Å, lengthen by between 0.02 and 0.04 Å, and its 2 bonds to N, of 2.12 Å, change by between −0.02 and +0.02 Å.", "These energies already include pydefect's correction for the cell's small size, mostly for the ions' polarisation beyond it. It lowers the electron's energy by 0.26 eV and deepens its level by 0.49 eV, but those parts depend on the supercell, and only the totals belong to the crystal. The correction uses a high-frequency permittivity of 4.5 to 5.5 by axis, and a static permittivity of 12 to 22 by axis.", "Other starting structures left the electron on and around one Hf (one with 2 N and 4 O neighbours) but with another distortion, 0.01 eV higher (too little to tell which is truly lower). A lower state may have been missed, since the starting structures covered three of the six sites of Hf.", "Hopping barrier: 0.03 eV, too small to resolve, since the electron's energy is about as low at a hop's midpoint as at its ends. The hop that was calculated, between equivalent sites, moves the electron 4.04 Å, counted between the atoms that hold most of it. Tunnelling is left out. Hops by way of the other kinds of Hf site weren't calculated, and may be easier. In our one comparison with a measured barrier for an electron, in LiNbO₃, this method's was 0.26 eV too low.", "The remaining notes are on the crystal's structure and ground state.", "The crystal lies 20 meV per atom above another structure of this formula, one from our own calculations in space group Cmc2_1."]}, "run_times": {"this_property": ["Our DFT code, r²SCAN single point (16 atoms, 48 k-points): 20 s on 4 vCPUs (AMD EPYC).", "Our DFT code, r²SCAN DFPT Γ-point phonons, permittivity and Born charges with their ground state (16 atoms, 48 k-points, further k-points of its own for the field's response): 89 s on 16 vCPUs (AMD EPYC).", "pydefect, finite-size charge corrections, 10 runs: 2 to 6 s each on 4 vCPUs (Intel Xeon), summing to 40 s."]}}